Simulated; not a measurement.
{"formula": "TaVO4", "space_group": "Cmmm", "property": "electric field gradients and quadrupole couplings", "method": {"name": "r²SCAN+U (U = 1 eV on V)", "program": "dft", "known_error": "In our tests on 74 crystals, none a known magnet or with a U, 83 quadrupole couplings lay typically 10% from the measured ones, but small ones can be far off, and in four salts with nearly degenerate d orbitals Fe's Mössbauer splittings were mostly 1.6 to 3 times too large."}, "notes": ["The gradients are for atoms at rest. Vzz is the tensor's principal value of largest size. A coupling is the size of eQVzz/h, for the isotope's tabulated quadrupole moment Q (Stone, IAEA, INDC(NDS)-0833, 2021). A site's number counts its element's sites in the structure's order.", "Spin–orbit coupling is left out, which can move the gradients at and beside Ta. In our tests it moved some heavy elements' by next to nothing, and Bi's in Bi₂Se₃ by over half.", "The gradients are those of the magnetic state, whose order, uneven filling of the orbitals or slight distortion can give a site a gradient or an asymmetry that the structure's symmetry forbids. Where it makes a site's atoms differ, the largest is given. An NQR line leaves out the hyperfine field of that order, which would split it.", "The remaining notes are on the crystal's structure and ground state.", "In our tests on oxides, the gap in r²SCAN with a U missed measured ones by 0.5 eV on average, and was about as often too wide as too narrow.", "r²SCAN+U can choose the wrong magnetic order, or give one to a crystal that really has none.", "With a U, an order of the d orbitals can distort a crystal far more than it really does."], "caution": "Some of these results are doubtful; see the notes after them.", "structure": {"cell": {"a": 6.534, "b": 6.668, "c": 3.062}, "sites": [["Ta", "2a", 0, 0, 0], ["V", "2c", 0.5, 0, 0.5], ["O", "4g", 0.3003, 0, 0], ["O", "4j", 0, 0.193, 0.5]], "relaxed_in": "r²SCAN+U (U = 1 eV on V)", "starting_structure": "a calculated one from the Materials Project"}, "values": {"sites": {"Ta": {"Vzz_1e21_V_per_m2": 22.6, "asymmetry": 0.95, "isotope": "181Ta", "quadrupole_coupling_size_MHz": 1736, "highest_NQR_line_MHz": 336}, "V": {"Vzz_1e21_V_per_m2": 8.31, "asymmetry": 0.25, "Vzz_axis": "at 60° to its shortest bond (to O)", "isotope": "51V", "quadrupole_coupling_size_MHz": 10.4, "highest_NQR_line_MHz": 2.22}, "O1": {"Vzz_1e21_V_per_m2": -2.82, "asymmetry": 0.01, "isotope": "17O", "quadrupole_coupling_size_MHz": 1.75, "highest_NQR_line_MHz": 0.524}, "O2": {"Vzz_1e21_V_per_m2": -3.78, "asymmetry": 0.77, "isotope": "17O", "quadrupole_coupling_size_MHz": 2.34, "highest_NQR_line_MHz": 0.643}}}, "ground_state": {"method": "r²SCAN+U", "program": "dft", "energy_above_hull_meV_per_atom": 39, "magnetic_order": "antiferromagnetic"}, "notes_on_the_results": {"notes": ["By Löwdin's projections, V's d orbitals hold 3.19 electrons, and dxy + dx²−y² − (dxz + dyz)/2 − dz² is +0.49, with z along the axis of Vzz. These counts move charge from anions to cations, so they compare only between sites with like neighbours, and to about 0.03 electron. A positive imbalance makes Vzz more positive, but uneven p orbitals, which aren't counted, often outweigh it.", "Where the asymmetry is near 1, Vzz's sign and axis say little.", "The remaining notes are on the crystal's structure and ground state.", "The crystal's relaxation began in space group C2/m with 24 atoms in the primitive cell, and ended within 0.03 Å of the higher symmetry of space group Cmmm.", "The crystal lies 39 meV per atom above another structure of this formula, one from the Materials Project in space group I4_1md.", "The electrons with a U may settle in several states, and this is the lowest that a search found in this cell."]}, "run_times": {"this_property": ["r²SCAN+U single point with electric field gradients (48 atoms, 72 k-points, spin-polarised): 2.2 min on 16 vCPUs (AMD EPYC).", "r²SCAN+U single point (48 atoms, 72 k-points, spin-polarised): 2.5 min on 16 vCPUs (AMD EPYC).", "Together these used 75 vCPU-minutes."]}}